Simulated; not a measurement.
{"material": "amorphous Sn₆₄Mg₂₉Ga₇ oxide", "nominal_atomic_percent": {"Ga": 2.62, "Mg": 10.84, "O": 62.62, "Sn": 23.93}, "how_its_cells_were_made": "The learned potential PET-MAD-S 1.6 cooled 6 melts of about 99 atoms (starting temperature 3100 to 3800 K) at 69 to 220 K/ps, with its pressure corrected to DFT's, to 45% of their starting temperature, and then to 300 K in a few ps. VASP, in r²SCAN+rVV10 without spin, then relaxed each glass's atoms and volume at 0 K. Springs kept the hot anions from pairing. So fast a quench leaves more disorder than a real glass has, and the composition may really crystallise or unmix.", "cell": "Number 5 of 6. One cell's values scatter about the glass's.", "atoms_in_the_cell": {"Ga": 2, "Mg": 11, "O": 62, "Sn": 24}, "structure": {"method": "A learned potential's quench, last relaxed in r²SCAN+rVV10 by our DFT code.", "cubic_cell_side_angstrom": 10.669, "positions_angstrom": {"Ga": [[7.57, 10.35, 2.23], [8.75, 6.92, 2.39]], "Mg": [[4.16, 1.52, 8.52], [4.07, 6.31, 4.68], [7.13, 3.41, 8.53], [3.32, 7.89, 9.33], [1.5, 8.09, 6.5], [9.46, 1.83, 3.24], [4.0, 3.7, 0.5], [3.33, 9.11, 3.45], [9.41, 3.96, 0.62], [9.57, 5.2, 8.46], [9.07, 7.91, 7.12]], "O": [[4.95, 0.05, 7.29], [8.92, 6.01, 6.75], [0.92, 6.35, 5.83], [8.18, 4.62, 9.67], [5.53, 2.04, 4.91], [2.69, 0.25, 9.33], [2.61, 2.38, 3.83], [3.01, 2.69, 6.48], [10.44, 2.51, 10.08], [9.93, 10.6, 8.97], [5.59, 7.23, 5.68], [10.37, 3.24, 2.28], [8.39, 0.57, 6.47], [0.3, 8.86, 3.87], [9.53, 7.41, 9.15], [2.38, 5.4, 3.64], [0.05, 5.24, 10.4], [10.32, 7.6, 1.49], [3.61, 5.29, 6.43], [8.3, 0.34, 3.82], [7.79, 4.42, 1.64], [8.39, 8.43, 5.34], [10.52, 9.22, 6.71], [3.49, 0.11, 4.55], [1.54, 8.05, 8.46], [0.18, 0.88, 4.6], [5.85, 2.37, 7.44], [2.18, 4.0, 1.13], [6.14, 4.88, 7.42], [9.96, 5.91, 3.6], [8.26, 3.42, 4.37], [10.17, 0.29, 1.7], [7.98, 1.55, 1.38], [4.31, 7.95, 7.75], [7.4, 6.21, 3.62], [2.33, 10.07, 6.69], [8.06, 1.71, 9.22], [0.85, 4.56, 8.1], [7.8, 6.86, 0.78], [2.16, 7.77, 2.42], [4.91, 5.4, 1.23], [5.25, 0.62, 10.03], [7.95, 9.85, 0.28], [9.02, 3.49, 7.17], [7.31, 8.33, 7.98], [5.22, 4.67, 4.49], [2.54, 6.55, 10.55], [5.87, 9.76, 5.03], [5.84, 3.44, 10.28], [3.87, 1.76, 1.28], [0.53, 3.75, 5.06], [1.03, 9.18, 10.6], [6.03, 6.79, 9.65], [5.73, 0.19, 2.19], [5.66, 2.92, 2.4], [2.52, 10.31, 2.06], [3.19, 3.17, 9.4], [4.19, 8.66, 0.28], [0.76, 1.33, 7.33], [2.96, 8.02, 5.11], [7.81, 8.59, 2.71], [4.78, 7.69, 3.13]], "Sn": [[1.01, 6.89, 3.87], [4.92, 3.7, 6.22], [6.71, 8.03, 4.27], [1.82, 4.53, 6.41], [6.68, 5.26, 0.17], [3.62, 10.59, 0.39], [1.1, 10.09, 8.4], [3.81, 7.04, 1.42], [1.39, 3.74, 9.92], [1.93, 1.16, 5.54], [9.27, 0.81, 10.64], [0.7, 9.39, 1.89], [6.1, 1.78, 0.72], [0.56, 7.21, 10.28], [4.4, 1.5, 3.28], [9.58, 10.0, 5.06], [9.51, 1.68, 7.79], [6.78, 4.29, 3.35], [1.44, 3.74, 2.95], [7.76, 8.14, 9.94], [9.38, 4.71, 5.38], [6.43, 0.76, 6.18], [4.2, 9.25, 6.21], [5.96, 6.83, 7.61]]}}, "density": {"method": "The volume that VASP's r²SCAN+rVV10 gave after the learned potential's quench.", "known_error": "It was 4% from the measured density (root mean square) in 45 oxide glasses and dense films.", "g_per_cm3": 5.81}, "thermal_conductivity": {"method": "Calculated by the harmonic theory of Allen and Feldman, in r²SCAN+rVV10 without spin, by our plane-wave PAW DFT code. That relaxed the cell's atoms again at its volume, to 0.003 eV/Å, and found its force constants by perturbation theory, at 500 eV and Γ. They were interpolated to 4×4×4 wavevectors, with the long-ranged forces of the Born charges. A mode's diffusivity sums its couplings to the others by the heat flux, and we gave that sum's delta function a Gaussian's standard deviation of 1.2 meV, which is four spacings of the lower half of the modes. The modes have Bose–Einstein statistics, and the structure is frozen at every temperature. Anharmonicity, the long free paths of sound waves, any electrons' heat and a film's interfaces are left out.", "known_error": "It usually reads low, and it failed its check on films. For about 55 bulk oxide glasses at room temperature, it gave a median 0.8 of the measured value, and 0.65 to 1.1 for eight in ten. About a quarter of those were measured as diffusivities, which we multiplied by our own heat capacities. For 19 oxide and nitride films the median was 0.8 too, but that range was 0.5 to 1.6, and it predicted the changes between one laboratory's films no better than assuming none. In–Zn and In–Ga–Zn oxides read 0.45 to 0.75, and no oxide of Hf or Zr could be checked. Other temperatures are nearly unchecked, and the cold values can be much lower still, as Si₃N₄'s was at 100 K.", "at_300_k_w_per_m_k": 0.847, "along_x_y_and_z_at_300_k_w_per_m_k": [0.806, 0.846, 0.889], "by_temperature_w_per_m_k": {"100 K": 0.428, "150 K": 0.589, "200 K": 0.706, "250 K": 0.788, "300 K": 0.847, "400 K": 0.919, "500 K": 0.959, "600 K": 0.982}}, "dielectric_response": {"method": "Perturbation theory in r²SCAN+rVV10 by our DFT code, on a shifted 2×2×2 mesh, with the ions' part from the harmonic modes at Γ. One soft mode can dominate that part in a cell.", "known_error": "These weren't themselves checked against measurements. In 356 oxide cells both constants were a median 2% above those of a method in VASP, whose static constant erred by about 25% against measured oxides. That one was 1.6 to 1.8 times too high for five of nine films with much La or Zr, and only 0.4 to 0.6 of the four highest measured constants, those of Nb₂O₅, SrTa₂O₆, LaLuO₃ and a bismuth borate.", "electronic_dielectric_constant": 3.93, "static_dielectric_constant": 13.6, "mean_born_charges_e": {"Ga": 3.22, "Mg": 2.11, "O": -2.03, "Sn": 3.99}}, "notes_on_the_results": {"remarks": ["1 of the 6 melts showed Bragg peaks at first, and ended amorphous only when cooled again, faster."]}, "run_times": ["r²SCAN+rVV10 relaxation, perturbation theory with a field and Allen–Feldman sums in our DFT code (99 atoms): 561 s on 16 vCPUs (AMD EPYC)."]}